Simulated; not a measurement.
{"formula": "AgCuCdSiSe4", "space_group": "I-4", "property": "point defect", "of": {"defect": "Cu vacancy"}, "method": {"name": "HSE06 supercell at one k-point, with the atoms held where r²SCAN left them after a search in PBEsol, and corrected for its size", "program": "VASP 6.6.1, with our DFT code for the band gap and the permittivities, and pydefect 0.10.1 for the correction"}, "notes": ["Charges from +1 to −1 were calculated, in a supercell of 48 atoms whose images lie 10.8 Å apart. There, at one mean-value k-point, away from Γ, VASP relaxed six defect structures with PBEsol, and then, with r²SCAN, the best at each charge that the defect held. A relaxation stops, often at its first step in the second functional, once it is predicted to gain under 4 meV more in the first or 8 meV in the second, and that gain is counted. One that runs out of steps may have up to 50 meV left. The size correction (after Kumagai and Oba) uses a static permittivity of 10.1 to 11.6 by axis.", "A shallow level's depth isn't the hybrid's own, since the model takes its mass and permittivity from the study in r²SCAN.", "The remaining notes are on the crystal's structure and ground state.", "r²SCAN puts Cu's and Ag's filled d levels too high, so such a compound's gap is typically 0.6 to 1.1 eV too narrow, and can close."], "caution": "Some of these results are doubtful; see the notes after them.", "values": {"host_band_gap_eV": 1.37, "stable_charges": [0, -1], "transition_levels": [{"charges": "0/-1", "above_valence_band_eV": 0.07, "below_conduction_band_eV": 1.3, "kind": "shallow acceptor"}]}, "structure": {"cell": {"a": 5.832, "c": 11.269}, "sites": [["Ag", "2a", 0, 0, 0], ["Cu", "2b", 0, 0, 0.5], ["Cd", "2c", 0, 0.5, 0.25], ["Si", "2d", 0, 0.5, 0.75], ["Se", "8g", 0.2054, 0.2622, 0.6265]], "relaxed_in": "r²SCAN", "starting_structure": "a calculated one from the Open Quantum Materials Database"}, "ground_state": {"method": "r²SCAN", "program": "our DFT code", "energy_above_hull_meV_per_atom": 12, "magnetic_order": "none"}, "notes_on_the_results": {"notes": ["VASP then ran HSE06 on two of the defect's structures and on the perfect cell, with the atoms held. Those are the states that were stable in r²SCAN or might become so, and the hybrid hasn't tested any other charge. The valence-band top is the perfect cell's highest level, moved by r²SCAN's step from its k-point to the true top, and the gap of 1.4 eV is HSE06's by our DFT code.", "As the Fermi level rises through the gap, the defect's charge goes from 0 to −1. (0/−1) is shallow: no deeper state of its hole was found, and a hydrogen-like model with a calculated band mass of 0.66 free-electron masses binds it by roughly 0.073 eV. No positive state was found to be stable in the gap.", "Counting from the valence-band top, the study from r²SCAN's energies, in the same gap, has (0/−1) shallow, about 0.073 eV from the valence-band top by a hydrogen-like model.", "At a charge of −1, its 4 nearest Se (at first 2.41 Å away) move about 0.1 Å inwards.", "In HSE06 some of the charge is in a band at a charge of 0, so that state is left out.", "These further numbers aren't settled. A state at a charge of 0 isn't counted, since some of the charge is in a band. If it is counted, then by HSE06's own states, at 0 and −1, (0/−1) lies 0.16 eV above the valence-band top. The energy of so spread a hole depends on the cell. At its one k-point, the perfect crystal's highest filled level lies 0.09 eV below the valence-band top, and the hole gains up to 0.11 eV by exchange with itself."], "on_the_method": {"known_error": "This sort of defect wasn't checked systematically, but donors' levels deeper than 0.1 eV were 0.3 eV from measured ones on average, and anion vacancies' 0.5 eV."}}, "run_times": {"this_property": ["Our DFT code, r²SCAN single point (8 atoms, 4×4×4 k-mesh): 8 s on 4 vCPUs (AMD EPYC).", "Our DFT code, HSE06 single point with band energies (8 atoms, 75 k-points, bands at 1 k-point): 58 s on 16 vCPUs (AMD EPYC).", "Our DFT code, r²SCAN single point with band energies (8 atoms, 5×5×5 k-mesh, bands at 4 k-points): 15 s on 4 vCPUs (AMD EPYC).", "Our DFT code, r²SCAN DFPT Γ-point phonons, permittivity and Born charges with their ground state (8 atoms, 200 k-points, further k-points of its own for the field's response): 75 s on 16 vCPUs (AMD EPYC).", "pydefect, finite-size charge corrections, 6 runs: 3 s each on 4 vCPUs (AMD EPYC), summing to 18 s.", "Its runs, timed or not, include those on the perfect crystal, and the semilocal search for the defect's structures."]}}